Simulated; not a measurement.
{"formula": "BaMnCl6", "space_group": "C2/c", "property": "relaxed structure and formation energy", "method": {"name": "r²SCAN+U+rVV10 (U = 1.7 eV on Mn)", "program": "dft", "known_error": "On oxides and halides with a U in our tests, it missed measured formation enthalpies by 0.03 eV per atom and volumes by 2% on average. Its competing phases and elements may have used any of our builds. Put on one zero, their energies agreed within 0.13 meV per atom in nine of ten, but about one magnetic run in fifty ended in another state."}, "notes": ["A learned potential took the relaxation's first steps, and DFT finished it. No distortion of lower symmetry was looked for, except any that an order of spins or orbitals brings, so the crystal may be unstable against one.", "The hull is built from a list of measured and predicted phases of these elements, in the same method. Most of those were relaxed by a learned potential and then loosely by DFT, which in a few left the potential's cell as it was.", "The energies of the metals with a U, and of O₂, F₂ and Cl₂, each have a shift that is fitted to measured formation enthalpies.", "A label such as Cl1 counts that element's sites, in the structure's order.", "The formation energy is relative to bcc Ba, Mn's fitted energy and Cl₂'s fitted energy.", "Our list of phases has no other structure of this formula, so none was compared.", "In our tests on five chlorides and bromides, the gap in r²SCAN with a U was up to 1.5 eV too narrow.", "r²SCAN+U+rVV10 can choose the wrong magnetic order, or give one to a crystal that really has none."], "caution": "Some of these results are doubtful; see the notes after them.", "values": {"formation_energy_eV_per_atom": -1.736, "energy_above_hull_meV_per_atom": 0, "band_gap_eV": 1.06, "gap_is_direct": false, "least_direct_gap_eV": 1.17, "density_g_per_cm3": 3.19, "volume_Å3_per_atom": 26.35, "magnetic_order": "ferromagnetic", "kind_of_order_is_decided_in_this_method": false, "net_moment_μB_per_formula_unit": 3.0, "dimensions_of_bonding": 3, "is_polar": false, "nearest_neighbours_Å": {"Mn–Cl": 2.28, "Ba–Cl": 3.16}, "neighbours": {"Ba": "10 Cl at 3.16 to 3.33 Å", "Mn": "6 Cl (2 at 2.28 and 4 at 2.30 Å) [MnCl₆ octahedron]", "Cl1": "1 Mn at 2.28 Å and 1 Ba at 3.16 Å", "Cl2": "1 Mn at 2.30 Å and 2 Ba at 3.24 and 3.33 Å", "Cl3": "1 Mn at 2.30 Å and 2 Ba at 3.19 and 3.20 Å"}, "shortest_distances_of_other_pairs_Å": {"Ba–Mn": 3.97}, "lowest_mixture_of_other_formulas": [{"formula": "MnCl3", "space_group": "P-1", "share_of_atoms": 0.5, "formation_energy_eV_per_atom": -1.253, "structure_is_by_analogy": true}, {"formula": "BaCl2", "space_group": "Pnma", "share_of_atoms": 0.375, "formation_energy_eV_per_atom": -2.955, "structure_is_from": "the Materials Project"}, {"formula": "Cl2", "share_of_atoms": 0.125}], "energy_above_that_mixture_meV_per_atom": -2}, "structure": {"cell": {"a": 9.534, "b": 8.652, "c": 10.222, "beta": 91.07}, "sites": [["Ba", "4e", 0, 0.5253, 0.25], ["Mn", "4c", 0.25, 0.25, 0], ["Cl", "8f", 0.0215, 0.1967, 0.9499], ["Cl", "8f", 0.2042, 0.2288, 0.2197], ["Cl", "8f", 0.2, 0.5095, 0.0031]], "relaxed_in": "r²SCAN+U+rVV10 (U = 1.7 eV on Mn)", "before_relaxation": {"source": "a calculated one from the Alexandria database", "space_group": "C2/c", "cell": {"a": 9.663, "b": 9.036, "c": 10.491, "beta": 91.34}, "sites": [["Ba", "4e", 0, 0.5303, 0.25], ["Mn", "4c", 0.25, 0.25, 0], ["Cl", "8f", 0.0262, 0.2002, 0.9454], ["Cl", "8f", 0.1995, 0.2317, 0.2124], ["Cl", "8f", 0.1996, 0.4993, 0.0026]]}}, "notes_on_the_results": {"notes": ["Through its 10 Cl, Ba shares faces with 2 Mn, edges with 2 Ba and 2 Mn, and corners with 4 Ba. Through its 6 Cl, Mn shares faces with 2 Ba, and edges with 2 Ba.", "The relaxed crystal is itself among the listed phases, one from Alexandria.", "The magnetic order is undecided, since the lowest states are too close to rank with confidence.", "The gap depends on the order: in r²SCAN+U+rVV10 and on the same k-points, another state, with opposed spins and no net moment, has a gap that is 0.08 eV wider.", "Occupations of the d shells' natural orbitals, out of 1 for each spin, with U = 1.7 eV on Mn: Mn, majority 1.00 × 3, 0.65, 0.64 and minority 0.33, 0.31, 0.10 × 2, 0.08.", "The band gap is indirect, from a point near k = (0.5, 0.33, −0.5) to the zone-boundary point k = (1, 0, 0). Both edges of the gap belong to the majority spin. The least direct gap within one spin lies at a point near k = (0.17, 0, 0). Here k is in the reciprocal axes of the conventional cell."]}, "run_times": {"relaxation_and_ground_state": ["The learned potential PET-OMat, first guess at the structure, which DFT may not use (16 atoms): 6 s on 4 vCPUs (Intel Xeon).", "r²SCAN+U+rVV10 single point, 18 runs (spin-polarised): from 6 s (16 atoms, 24 k-points) to 51 s (32 atoms, 50 k-points) on 16 vCPUs, summing to 5.1 min.", "r²SCAN+U+rVV10 single point (16 atoms, 24 k-points, spin-polarised, light settings): 19 s on 4 vCPUs (Intel Xeon).", "r²SCAN+U+rVV10 relaxation (16 atoms, 24 k-points, spin-polarised, 5 steps): 17 s on 16 vCPUs (Intel Xeon).", "r²SCAN+U+rVV10 single point with band energies, 2 runs (16 atoms, 100 k-points, spin-polarised): 22 s (bands at 45 k-points) and 30 s (bands at 32 k-points) on 16 vCPUs (Intel Xeon).", "Together these used 1.7 vCPU-hours."]}}